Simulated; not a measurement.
{"formula": "La2TiPd3Sb4", "space_group": "P-4m2", "property": "electric field gradients and quadrupole couplings", "method": {"name": "r²SCAN", "program": "our DFT code", "known_error": "In our tests on 74 crystals, none a known magnet or with a U, 83 quadrupole couplings lay typically 10% from the measured ones, but small ones can be far off, and in four salts with nearly degenerate d orbitals Fe's Mössbauer splittings were mostly 1.6 to 3 times too large."}, "notes": ["The gradients are for atoms at rest. Vzz is the tensor's principal value of largest size. A coupling is the size of eQVzz/h, for the isotope's tabulated quadrupole moment Q (Stone, IAEA, INDC(NDS)-0833, 2021). A site's number counts its element's sites in the structure's order.", "Spin–orbit coupling is left out, which can move the gradients at and beside Sb. In our tests it moved some heavy elements' by next to nothing, and Bi's in Bi₂Se₃ by over half.", "The gradients are those of the magnetic state, whose order, uneven filling of the orbitals or slight distortion can give a site a gradient or an asymmetry that the structure's symmetry forbids. Where it makes a site's atoms differ, the largest is given. An NQR line leaves out the hyperfine field of that order, which would split it.", "The remaining notes are on the crystal's structure and ground state.", "r²SCAN can give a metal moments that are too large, or that the real one lacks, and can choose the wrong order."], "caution": "Some of these results are doubtful; see the notes after them.", "structure": {"cell": {"a": 4.553, "c": 11.292}, "sites": [["La", "2g", 0, 0.5, 0.2548], ["Ti", "1a", 0, 0, 0], ["Pd", "1b", 0.5, 0.5, 0], ["Pd", "2g", 0, 0.5, 0.6297], ["Sb", "1c", 0.5, 0.5, 0.5], ["Sb", "1d", 0, 0, 0.5], ["Sb", "2g", 0, 0.5, 0.8622]], "relaxed_in": "r²SCAN", "starting_structure": "a calculated one from the Alexandria database"}, "values": {"sites": {"La": {"Vzz_1e21_V_per_m2": 2.74, "asymmetry": 0.21, "isotope": "139La", "quadrupole_coupling_size_MHz": 13.6, "highest_NQR_line_MHz": 2.91}, "Ti": {"Vzz_1e21_V_per_m2": -3.63, "asymmetry": 0.0, "isotope": "49Ti", "quadrupole_coupling_size_MHz": 21.7, "highest_NQR_line_MHz": 4.65}, "Pd1": {"Vzz_1e21_V_per_m2": 1.53, "asymmetry": 0.0, "isotope": "105Pd", "quadrupole_coupling_size_MHz": 24.4, "highest_NQR_line_MHz": 7.33}, "Pd2": {"Vzz_1e21_V_per_m2": -2.36, "asymmetry": 0.13, "isotope": "105Pd", "quadrupole_coupling_size_MHz": 37.7, "highest_NQR_line_MHz": 11.3}, "Sb1": {"Vzz_1e21_V_per_m2": -20.5, "asymmetry": 0.0, "Vzz_axis": "along c", "isotope": "121Sb", "quadrupole_coupling_size_MHz": 269, "highest_NQR_line_MHz": 80.8}, "Sb2": {"Vzz_1e21_V_per_m2": -21.9, "asymmetry": 0.0, "Vzz_axis": "along c", "isotope": "121Sb", "quadrupole_coupling_size_MHz": 288, "highest_NQR_line_MHz": 86.4}, "Sb3": {"Vzz_1e21_V_per_m2": -10.3, "asymmetry": 0.82, "Vzz_axis": "at right angles to c", "isotope": "121Sb", "quadrupole_coupling_size_MHz": 135, "highest_NQR_line_MHz": 36.8}}}, "ground_state": {"method": "r²SCAN", "program": "our DFT code", "energy_above_hull_meV_per_atom": 99, "magnetic_order": "ferromagnetic"}, "notes_on_the_results": {"notes": ["By Löwdin's projections, Sb1's p orbital along the axis of Vzz holds 1.31 electrons, and the two across it 1.07 each on average; Sb2's p orbital along the axis of Vzz holds 1.30 electrons, and the two across it 1.05 each on average; Sb3's p orbital along the axis of Vzz holds 1.31 electrons, and the two across it 1.26 each on average. These counts move charge from anions to cations, so they compare only between sites with like neighbours, and to about 0.03 electron. In our tests such counts followed large changes of a gradient, but not always those of about 10%.", "The gradient at Pd1 and Pd2 is what is left of large parts that cancel. In our repeats of gradients over 0.3 × 10²¹ V/m² that passed our other checks, our DFT code's and VASP's sizes differed by over a quarter at 3 of 36 sites of Pd and 12 of 55 of Pt.", "At La, Ti, Pd1 and Pd2, a coarser mesh of k-points may change the gradient by up to a quarter, or by 0.04 × 10²¹ V/m² where it is small.", "Where the asymmetry is near 1, Vzz's sign and axis say little."]}, "run_times": {"this_property": ["Our DFT code, r²SCAN single point with electric field gradients, 2 runs (10 atoms, spin-polarised): 2.2 min (784 k-points) and 3.1 min (1,620 k-points) on 16 vCPUs (Intel Xeon).", "Our DFT code, r²SCAN single point (10 atoms, 512 k-points, spin-polarised): 1.7 min on 16 vCPUs (Intel Xeon).", "Together these used 1.9 vCPU-hours."]}}